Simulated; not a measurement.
{"formula": "Fe5GeB2", "space_group": "I4/mcm", "property": "magnetocrystalline anisotropy and orbital moments", "method": {"name": "r²SCAN with spin–orbit coupling, in the projected form, by second variation, summed by tetrahedra, without the spins' canting", "program": "dft", "known_error": "On 20 ferromagnetic metals in our tests, given their measured structures and orders, it had the measured easy direction for 16 and the anisotropy constant within a factor of two for 10, but another order can reverse its sign. r²SCAN has no unique form for spins that can tilt. On 60 random magnets with small cells, in the DFT code but with smearing, older PAW data and coarser k-meshes, the spin–orbit part in its multicollinear form, which we trust less, differed from the projected form's by a median of 21%, and had the other sign for 6."}, "notes": ["The anisotropy is for 0 K, and includes the dipolar energy. We haven't tested the orbital moments against measurements.", "An element's sites are numbered as they come in the structure.", "The remaining notes are on the crystal's structure and ground state.", "r²SCAN puts the magnetic metals Cr, Fe and Co too low in energy beside many of their compounds, so one that has been made can seem unstable, most of all where that element is among its competing phases.", "r²SCAN can give a metal moments that are too large, or that the real one lacks, and can choose the wrong order."], "structure": {"cell": {"a": 5.594, "c": 10.495}, "sites": [["Fe", "4c", 0, 0, 0], ["Fe", "16l", 0.1664, 0.6664, 0.1343], ["Ge", "4a", 0, 0, 0.25], ["B", "8h", 0.3821, 0.8821, 0]], "relaxed_in": "r²SCAN", "starting_structure": "a calculated one from the Alexandria database"}, "values": {"anisotropy_constant_MJ_per_m3": -0.87, "anisotropy_energy_meV_per_magnetic_atom": -0.089, "easy_plane_at_right_angles_to": "c", "direction_is_clear_of_the_k_point_error": true, "field_that_turns_it_out_of_the_plane_T": 1.3, "spin_magnetisation_T": 1.65, "orbital_moments_μB": {"spins along c": {"Fe1": 0.043, "Fe2": 0.053, "B": -0.003}, "spins along a": {"Fe1": 0.048, "Fe2": 0.051, "B": -0.003}}}, "ground_state": {"method": "r²SCAN", "program": "dft", "energy_above_hull_meV_per_atom": 37, "magnetic_order": "ferromagnetic"}, "notes_on_the_results": {"notes": ["Spin–orbit coupling is added to the collinear state by second variation. In r²SCAN the spin moments within atomic spheres are Fe1 2.63, Fe2 2.36, Ge −0.08, B −0.11 μB.", "The spins lie in the plane at right angles to c. Along c they cost 0.089 meV per magnetic atom more, so K = −0.87 MJ/m³, to within about 0.06 from the k-points and how they are summed.", "In meV per magnetic atom, the energy along a less that along c is made of −0.074 from spin–orbit coupling in second variation with smearing, −0.013 from removing the smearing and −0.002 from the dipolar fields between the atoms (without a sample's shape). Half the change in each element's spin–orbit energy is Fe −0.071, Ge −0.001, B +0.000. That splits what two elements cause together equally between them, and would add up to the first part if second order were exact.", "Orbital moments are means over a site's atoms, projected on orthogonalised (Löwdin) atomic orbitals, in second variation, and positive where parallel to the atom's spin.", "As a magnet it has no easy axis, and so no magnetic hardness.", "The dipolar part is summed over the spin density of the run without spin–orbit coupling. It leaves out each atom's field on itself, taking an atom to be all the points that lie nearest to it. With touching spheres as the atoms, it would be −0.003 meV per magnetic atom, in place of −0.002.", "In its projected form, r²SCAN sees the spin density only along the direction that is being tested, so a tilt of the spins away from that direction has no exchange field. Symmetry lets the spins cant when they lie along some of these directions. The projected form leaves out the energy of that canting, which can exceed the whole anisotropy, and reverse its sign.", "The finest k-mesh has 6,615 points. The directions' energies are summed on it by tetrahedra, which have no smearing but converge more slowly with the k-mesh. The density, the spin and orbital moments and the elements' shares have a Gaussian smearing of 0.1 eV. The PAW data and the cutoff, of 561 eV, are the defaults of the DFT code."]}, "run_times": {"this_property": ["r²SCAN single point (16 atoms, 245 k-points, spin-polarised): 29 s on 4 vCPUs (Intel Xeon).", "NumPy and SciPy, dipolar sum over the spin density: 9 s on 4 vCPUs (Intel Xeon).", "r²SCAN single point with force-theorem magnetic anisotropy, continued from the converged state, 2 runs (16 atoms, 245 k-points, spin-polarised): 5.2 min (1,960-point k-mesh for the non-self-consistent bands) and 11 min (6,615-point k-mesh for the non-self-consistent bands) on 4 vCPUs (Intel Xeon).", "Together these used 68 vCPU-minutes."]}}